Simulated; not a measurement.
{"formula": "Cs3HSe2O8", "space_group": "C2/m", "property": "large polarons", "method": {"name": "r²SCAN, by Fröhlich's model and Feynman's solution of it, from the band masses, the Born charges and the vibrations at Γ", "program": "dft", "known_error": "In our tests on six simple semiconductors and halides, the electrons' coupling lay within 20% of the value that follows from measurements in five (listed by Devreese, arXiv:cond-mat/0004497) and was half of it in CuCl (whose measured phonon we took from memory), and holes, edges of d or f bands and compounds of Pb, Bi or Po weren't tested."}, "notes": ["Spin–orbit coupling is left out. Where an edge is made of the levels of Se, other than s levels, it can change that carrier's mass severalfold, and the other values change with the mass.", "Masses are in electron masses, at the polar phonons' energy from each band edge, and α is the Fröhlich coupling. The model leaves out short-range forces, which can trap a carrier whatever its α.", "Here k is in the reciprocal vectors of the cell that is given.", "The remaining notes are on the crystal's structure and ground state.", "The gap in r²SCAN is typically 20 to 30% too narrow, by our tests."], "caution": "Some of these results are doubtful; see the notes after them.", "structure": {"cell": {"a": 10.932, "b": 6.382, "c": 8.458, "beta": 112.09}, "sites": [["Cs", "2a", 0, 0, 0], ["Cs", "4i", 0.1973, 0, 0.609], ["H", "2b", 0, 0.5, 0], ["Se", "4i", 0.4301, 0, 0.2358], ["O", "4i", 0.2893, 0, 0.2608], ["O", "4i", 0.3961, 0, 0.0214], ["O", "8j", 0.0165, 0.2875, 0.3112]], "relaxed_in": "r²SCAN", "starting_structure": "a calculated one from the Materials Project"}, "values": {"electron_frohlich_coupling": null, "electron_polaron_binding_meV": null, "electron_polaron_mass_m_e": null, "hole_frohlich_coupling": null, "hole_polaron_binding_meV": null, "hole_polaron_mass_m_e": null, "mean_longitudinal_polar_phonon_meV": null}, "ground_state": {"method": "r²SCAN", "program": "dft", "energy_above_hull_meV_per_atom": 0, "magnetic_order": "none"}, "notes_on_the_results": {"notes": ["A vibration at Γ is imaginary, at 618i cm⁻¹, so the crystal would distort. That vibration's kinetic energy is 70% H, 17% O and 12% Se.", "ε∞ is 2.52. What follows is for the undistorted crystal, and leaves out any vibration that stays imaginary with the long wave's own field. By the others, 1/ε∞ − 1/ε₀, as a mean over directions, is 0.550, which is over 1/ε∞, as it can be only in an unstable crystal. The longitudinal polar modes that screen most lie between 16 and 68 meV. One mean stands for them only roughly. Of all this, only ε∞ counts as a value.", "Electrons, at Γ: the conductivity mass is 0.56, and α uses ⟨√m⟩² = 0.56. Summed over the polar modes, α is 9.46, and with a mean phonon of 29 meV the length √(ħ/2mω) is 15.5 Å. The polaron is bound by 353 meV, and its mass is 47. The polaron's binding and mass are unsure, since so strongly coupled a carrier may well trap itself and hop, which a large polaron's model doesn't describe. None of these numbers for the electrons counts as a value, since the crystal would distort.", "Holes, at the zone-boundary point k = (0.5, 0.5, 0): the conductivity mass is 6.5, and α uses ⟨√m⟩² = 9.9. Summed over the polar modes, α is 34.79, and with a mean phonon of 28 meV the length √(ħ/2mω) is 3.7 Å. The polaron is bound by 3710 meV, and its mass is 1200000. With the band's anisotropy, the coupling is taken to add to the polaron's mass as α = 55.53 would in a round band. By direction and band, the masses run from about 3.1 to 110 or more, so one mass stands for them only roughly. The polaron's binding and mass are unsure, since so strongly coupled a carrier may well trap itself and hop, which a large polaron's model doesn't describe. None of these numbers for the holes counts as a value, since the crystal would distort, and since in r²SCAN another valley at a point near k = (0, 0.52, 0), or a flat stretch of the band, lies within 0.05 eV of their edge, and the model leaves that out."]}, "run_times": {"this_property": ["r²SCAN DFPT Γ-point phonons, permittivity and Born charges with their ground state (14 atoms, 30 k-points, further k-points of its own for the field's response): 32 s on 16 vCPUs (Intel Xeon).", "r²SCAN single point with band energies, 2 runs (14 atoms, 30 k-points): 10 s (bands at 105 k-points) and 19 s (bands at 189 k-points) on 16 vCPUs (Intel Xeon).", "r²SCAN single point with band energies, 3 runs (14 atoms, 30 k-points): from 8 s (bands at 10 k-points) to 22 s (bands at 45 k-points) on 4 vCPUs, summing to 47 s.", "Together these used 19 vCPU-minutes."]}}